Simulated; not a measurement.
{"material": "amorphous SiO₂/largely crystalline HfO₂ with an oxide layer of 75% Ac and 25% Gd", "family": "dipole layers between amorphous silica and largely crystalline hafnia", "design": {"dopant": "Gd", "codopant": "Ac", "share": 75}, "added_cations_1e14_per_cm2": {"Ac": 5.44, "Gd": 1.81}, "method": "Learned potentials made this structure. NEP89 quenched the two films, and PET-MAD relaxed them, and then, with every mass set to 25 u, melted the middle of the stack at 5000 K, held it at 3200 K for 4.5 ps, cooled it to 1400 K in 9 ps and then to 100 K, and relaxed it. r²SCAN in VASP at 420 eV (PAW, Γ point, dipole correction) then relaxed it for up to 12 steps, towards 0.12 eV/Å. Atoms tagged 0 stayed where the potentials put them, and those tagged 2 moved as one body. A threshold shift is the vacuum step of a blank, which is the same stack with a layer of HfO₂, less this stack's. The learned potential is poor for open 4f shells, so it melted Y in place of Gd, and only the DFT relaxation tells the two apart. There Gd is trivalent, with its 4f electrons held in the core, so their levels are left out of the gap. Our DFT code has no PAW file of Eu, Gd or Yb with 4f in the core, so VASP calculated these cells. The undoped ones are our DFT code's.", "check_against_measurements": "This method missed its check: for six elements, differences between mean shifts were 0.32 V off, where 0.25 was allowed and predicting no change gives 0.44. That supports a large change's direction, and not its size. The other quantities are unchecked. No measured shift was compared for Ac. Measured with Gd alone, in other stacks: about −0.35 V from a cap of unknown dose, though +0.11 V without the gate's silicon overlayer (Caraveo-Frescas et al., Applied Physics Letters, 2012).", "limits": "There is no silicon channel, gate metal or fixed charge, and the layer was put at the interface by hand. The potentials have no explicit long-range electrostatics. PET-MAD's energies favour large dipoles more than r²SCAN's do, so it probably exaggerates differences between layers. The slab's free faces can set its gap. The melt's height is fixed by an assumed volume for each oxide, which the added thickness mostly repeats.", "note": "This is one small glass. Its step scatters from glass to glass by 0.6 to 1.2 V, depending on the layer, so only the mean of many is a prediction. A state's shares are of its weight inside VASP's PAW spheres, and another division would give other shares.", "zero_of_the_shifts": "The blank only adds HfO₂ to HfO₂, which should shift nothing, yet its vacuum step lies 0.26 ± 0.05 V from that of the stack with no layer, for an unknown cause. So the zero of these shifts is unsure by about that much, and those from the blank were mostly more negative than the measured ones.", "threshold_shift_of_all_cells_V": {"mean": -0.62, "standard_error": 0.065, "cells": 128, "mean_from_the_stack_with_no_layer": -0.355}, "r2SCAN": {"vacuum_step_hafnia_less_silica_eV": -0.82, "slab_gap_eV": 4.082, "highest_filled_state_shares": {"O": 0.87, "Si": 0.0, "Hf": 0.04, "Ac": 0.07, "Gd": 0.02}, "lowest_empty_state_shares": {"O": 0.13, "Si": 0.0, "Hf": 0.87, "Ac": 0.0, "Gd": 0.0}, "threshold_shift_V": -0.064, "largest_force_left_eV_per_angstrom": 0.226, "dopants": {"Ac": {"effective_coordination_number": 4.99, "oxygen_bond_angstrom": 2.508, "share_of_its_oxygens_on_Si": 0.38, "share_of_its_oxygens_on_Hf": 0.67}, "Gd": {"effective_coordination_number": 5.94, "oxygen_bond_angstrom": 2.341, "share_of_its_oxygens_on_Si": 0.0, "share_of_its_oxygens_on_Hf": 0.92}}, "Si_O_Si_bridges": 43, "oxygens_on_one_Si": 10, "O_O_bonds": 0}, "structure_from_the_learned_potentials": {"cell_angstrom": [10.5, 10.5, 30.0], "elements": "O Si O O O O Si O O O Si O O Si O O Si Si Si O O Si O O O Si Si O Si O O O Si O O Si Si O O Si O Si O Si O O O O Si Si O O Si O O Si O O Si O O O O O O O Si O O O Si O O O Hf O O O O O Hf O O Hf O O Hf O O O Hf O O O Hf O O O Hf O Hf O O O O O O O O O O O Hf O O Hf Hf Hf O O Hf O O Hf Hf Hf Hf Hf Hf Hf O O O Hf Hf Hf O O O O O O Hf O Ac O Gd O O O O O Ac Ac Ac Ac O Ac O O Gd O O O", "tags": "01001000101100110111010010110011010010011000100000010010000101110110111111221222111211221221211221211122211212222211212222212122211111112111121211111111111111111111", "positions_angstrom": [[7.891, 5.193, 6.566], [9.259, 1.792, 10.633], [6.822, 0.282, 8.295], [1.609, 0.13, 8.246], [1.686, 2.102, 10.488], [0.536, 1.276, 6.124], [8.693, 3.921, 7.23], [8.406, 7.182, 8.267], [4.211, 8.76, 12.38], [0.491, 7.145, 8.159], [8.944, 4.683, 10.328], [7.768, 1.9, 10.085], [2.058, 3.404, 5.616], [9.74, 7.282, 9.205], [9.894, 6.048, 10.336], [7.254, 9.154, 10.164], [4.563, 2.6, 8.504], [4.021, 7.258, 11.848], [2.668, 4.98, 13.331], [7.569, 5.273, 10.905], [5.439, 8.671, 7.999], [8.6, 9.365, 11.05], [3.94, 5.146, 5.477], [1.858, 6.798, 5.886], [2.549, 4.796, 9.805], [4.308, 0.776, 6.175], [5.96, 5.137, 11.139], [3.508, 7.222, 10.304], [6.03, 9.64, 9.149], [7.02, 7.79, 6.093], [9.371, 4.671, 15.897], [6.109, 0.219, 12.71], [7.302, 1.797, 8.561], [9.774, 8.631, 10.119], [4.41, 7.724, 5.731], [0.564, 7.515, 6.563], [7.837, 4.171, 15.961], [9.622, 7.086, 5.935], [4.414, 2.258, 5.427], [2.718, 3.384, 10.622], [9.144, 0.414, 11.544], [1.221, 1.483, 9.048], [6.127, 2.892, 8.602], [3.434, 6.524, 6.213], [7.507, 3.678, 17.562], [3.928, 3.719, 7.55], [5.436, 10.142, 5.818], [4.317, 1.161, 7.767], [8.194, 6.815, 6.686], [3.628, 3.622, 5.961], [8.135, 2.38, 7.277], [2.812, 6.492, 12.668], [0.884, 2.815, 6.545], [3.536, 6.479, 7.823], [10.134, 1.336, 9.353], [1.424, 10.497, 6.624], [8.848, 4.271, 8.79], [2.868, 0.084, 5.888], [5.616, 8.594, 6.382], [9.553, 3.357, 11.133], [0.703, 9.109, 6.305], [5.743, 3.804, 11.952], [1.253, 5.031, 14.084], [4.933, 10.135, 10.239], [10.112, 3.799, 6.456], [4.021, 2.652, 10.009], [3.675, 5.916, 9.331], [1.507, 2.741, 8.061], [5.144, 5.292, 9.708], [8.587, 8.64, 12.47], [4.816, 10.217, 11.887], [5.412, 6.437, 11.991], [6.492, 0.739, 20.933], [6.843, 8.523, 20.31], [10.046, 0.564, 23.044], [8.299, 9.947, 22.757], [10.15, 0.7, 20.976], [6.547, 9.625, 24.569], [8.297, 7.224, 22.565], [8.294, 1.974, 22.557], [1.25, 6.854, 20.421], [5.275, 1.211, 18.521], [9.522, 8.065, 14.985], [4.796, 8.478, 24.146], [10.334, 8.49, 20.193], [8.203, 6.23, 18.778], [1.295, 8.48, 24.15], [1.295, 4.701, 22.759], [9.768, 3.198, 20.357], [4.795, 9.948, 22.754], [8.295, 3.225, 24.143], [1.191, 3.428, 18.51], [8.296, 4.699, 22.757], [6.606, 5.98, 20.838], [8.244, 1.954, 20.449], [3.047, 1.932, 24.513], [3.05, 7.184, 24.522], [3.014, 5.86, 20.747], [6.546, 5.813, 23.048], [9.956, 0.871, 16.236], [9.993, 10.369, 17.867], [2.872, 4.453, 16.765], [4.794, 4.7, 22.758], [6.542, 7.185, 24.517], [6.545, 1.933, 24.511], [6.542, 3.169, 20.118], [1.075, 9.225, 13.292], [4.792, 7.225, 22.562], [3.22, 3.143, 20.063], [4.794, 1.974, 22.557], [10.042, 1.931, 24.516], [1.295, 9.949, 22.756], [3.045, 0.564, 23.042], [1.292, 7.227, 22.567], [4.904, 5.339, 18.393], [6.721, 4.902, 19.123], [8.297, 8.477, 24.148], [4.62, 5.244, 16.054], [3.044, 9.626, 24.57], [1.292, 1.976, 22.56], [4.794, 3.225, 24.143], [10.047, 9.624, 24.573], [10.043, 7.182, 24.525], [1.316, 9.917, 20.507], [10.045, 5.815, 23.051], [2.781, 4.671, 18.717], [1.294, 3.227, 24.145], [6.548, 0.562, 23.042], [3.044, 5.815, 23.05], [6.419, 1.96, 16.984], [3.959, 4.617, 14.218], [1.112, 0.719, 18.966], [6.688, 5.292, 15.723], [4.772, 1.821, 20.38], [8.424, 7.372, 20.446], [1.062, 2.415, 20.214], [6.545, 4.373, 24.571], [2.583, 8.443, 20.268], [5.037, 2.932, 16.08], [8.309, 0.973, 18.71], [6.787, 0.181, 16.226], [10.045, 4.372, 24.573], [2.001, 0.409, 13.504], [3.044, 4.373, 24.573], [8.619, 10.292, 14.477], [1.429, 6.198, 18.56], [4.749, 7.53, 20.282], [2.735, 3.777, 12.189], [8.625, 8.885, 17.877], [3.626, 0.787, 12.29], [7.571, 2.74, 15.191], [0.858, 8.951, 17.379], [0.856, 3.084, 15.825], [9.888, 6.968, 17.036], [5.246, 2.401, 13.659], [3.196, 9.046, 16.73], [4.802, 8.69, 18.444], [0.022, 7.235, 13.059], [2.964, 0.428, 15.177], [10.004, 6.02, 20.974], [6.683, 9.774, 18.555], [0.675, 1.759, 13.867], [2.995, 0.653, 20.918], [3.973, 7.043, 15.898]]}, "structure_after_r2SCAN": {"cell_angstrom": [10.5, 10.5, 30.0], "elements": "O Si O O O O Si O O O Si O O Si O O Si Si Si O O Si O O O Si Si O Si O O O Si O O Si Si O O Si O Si O Si O O O O Si Si O O Si O O Si O O Si O O O O O O O Si O O O Si O O O Hf O O O O O Hf O O Hf O O Hf O O O Hf O O O Hf O O O Hf O Hf O O O O O O O O O O O Hf O O Hf Hf Hf O O Hf O O Hf Hf Hf Hf Hf Hf Hf O O O Hf Hf Hf O O O O O O Hf O Ac O Gd O O O O O Ac Ac Ac Ac O Ac O O Gd O O O", "tags": "01001000101100110111010010110011010010011000100000010010000101110110111111221222111211221221211221211122211212222211212222212122211111112111121211111111111111111111", "positions_angstrom": [[7.891, 5.193, 6.566], [9.261, 1.764, 10.646], [6.822, 0.282, 8.295], [1.609, 0.13, 8.246], [1.702, 2.065, 10.48], [0.536, 1.276, 6.124], [8.693, 3.921, 7.23], [8.406, 7.182, 8.267], [4.179, 8.636, 12.404], [0.491, 7.145, 8.159], [8.949, 4.663, 10.329], [7.776, 1.916, 10.076], [2.058, 3.404, 5.616], [9.74, 7.282, 9.205], [9.896, 6.033, 10.318], [7.268, 9.138, 10.122], [4.563, 2.6, 8.504], [3.987, 7.134, 11.882], [2.597, 4.841, 13.38], [7.574, 5.261, 10.889], [5.439, 8.671, 7.999], [8.603, 9.337, 11.038], [3.94, 5.146, 5.477], [1.858, 6.798, 5.886], [2.554, 4.748, 9.787], [4.308, 0.776, 6.175], [5.964, 5.092, 11.104], [3.476, 7.153, 10.332], [6.03, 9.64, 9.149], [7.02, 7.79, 6.093], [9.092, 4.06, 16.054], [6.108, 0.004, 12.773], [7.302, 1.797, 8.561], [9.788, 8.634, 10.088], [4.41, 7.724, 5.731], [0.564, 7.515, 6.563], [7.546, 3.618, 16.11], [9.622, 7.086, 5.935], [4.414, 2.258, 5.427], [2.724, 3.344, 10.624], [9.137, 0.366, 11.492], [1.221, 1.483, 9.048], [6.127, 2.892, 8.602], [3.434, 6.524, 6.213], [7.12, 3.063, 17.664], [3.928, 3.719, 7.55], [5.436, 10.142, 5.818], [4.317, 1.161, 7.767], [8.194, 6.815, 6.686], [3.628, 3.622, 5.961], [8.135, 2.38, 7.277], [2.819, 6.344, 12.717], [0.884, 2.815, 6.545], [3.536, 6.479, 7.823], [10.129, 1.363, 9.334], [1.424, 10.497, 6.624], [8.848, 4.271, 8.79], [2.868, 0.084, 5.888], [5.616, 8.594, 6.382], [9.553, 3.342, 11.137], [0.703, 9.109, 6.305], [5.755, 3.735, 11.871], [1.156, 4.87, 14.064], [4.934, 10.073, 10.271], [10.112, 3.799, 6.456], [4.021, 2.613, 9.999], [3.669, 5.884, 9.326], [1.507, 2.741, 8.061], [5.154, 5.276, 9.665], [8.527, 8.518, 12.399], [4.804, 10.081, 11.928], [5.409, 6.364, 11.982], [6.144, 0.108, 20.923], [6.542, 7.882, 20.249], [9.664, -0.112, 23.049], [7.916, 9.271, 22.762], [9.741, -0.015, 21.014], [6.164, 8.949, 24.574], [7.915, 6.548, 22.57], [7.912, 1.298, 22.563], [0.856, 6.243, 20.435], [4.891, 0.765, 18.554], [9.212, 7.463, 14.885], [4.413, 7.802, 24.151], [9.9, 7.815, 20.149], [7.835, 5.651, 18.795], [0.913, 7.804, 24.155], [0.912, 4.025, 22.765], [9.514, 2.507, 20.408], [4.413, 9.272, 22.76], [7.913, 2.549, 24.149], [0.958, 2.826, 18.552], [7.914, 4.023, 22.762], [6.28, 5.343, 20.9], [7.947, 1.344, 20.468], [2.664, 1.257, 24.518], [2.668, 6.508, 24.527], [2.592, 5.218, 20.786], [6.163, 5.137, 23.054], [9.631, 0.377, 16.066], [9.652, 9.917, 17.709], [2.615, 4.06, 16.828], [4.411, 4.024, 22.763], [6.16, 6.509, 24.522], [6.162, 1.257, 24.516], [6.227, 2.578, 20.22], [1.065, 8.955, 13.328], [4.41, 6.549, 22.567], [2.935, 2.578, 20.131], [4.411, 1.298, 22.562], [9.66, 1.256, 24.521], [0.913, 9.273, 22.762], [2.663, -0.112, 23.048], [0.91, 6.551, 22.572], [4.595, 4.88, 18.522], [6.39, 4.311, 19.191], [7.915, 7.801, 24.153], [4.364, 4.868, 16.19], [2.662, 8.95, 24.575], [0.91, 1.3, 22.565], [4.412, 2.549, 24.148], [9.665, 8.948, 24.578], [9.661, 6.506, 24.531], [0.871, 9.295, 20.446], [9.663, 5.139, 23.056], [2.442, 4.128, 18.775], [0.912, 2.551, 24.151], [6.165, -0.114, 23.047], [2.662, 5.139, 23.055], [5.914, 1.461, 16.949], [3.863, 4.426, 14.28], [0.708, 0.163, 18.972], [6.439, 4.793, 15.868], [4.458, 1.271, 20.412], [8.066, 6.7, 20.5], [0.843, 1.783, 20.224], [6.162, 3.697, 24.576], [2.158, 7.824, 20.34], [4.649, 2.541, 16.053], [8.046, 0.42, 18.718], [6.108, -0.347, 16.246], [9.662, 3.696, 24.578], [1.948, 0.157, 13.51], [2.661, 3.697, 24.578], [7.969, 9.58, 14.619], [1.055, 5.596, 18.596], [4.377, 6.94, 20.248], [2.753, 3.712, 12.179], [8.229, 8.529, 17.457], [3.625, 0.635, 12.378], [7.211, 2.236, 15.275], [0.526, 8.467, 17.446], [0.7, 2.602, 15.764], [9.545, 6.469, 17.008], [5.202, 2.327, 13.595], [2.884, 8.731, 16.735], [4.378, 8.3, 18.57], [-0.034, 6.997, 12.986], [2.569, 0.24, 15.323], [9.637, 5.361, 21.01], [6.348, 9.281, 18.576], [0.768, 1.644, 13.651], [2.54, 0.076, 20.912], [3.806, 6.677, 16.026]]}, "run_times": ["melt and quench of 2 cells with the learned potential PET-MAD, 64 runs (164 atoms): 2,941 to 5,178 s each on 4 vCPUs (AMD EPYC, Intel Xeon).", "r²SCAN relaxation in VASP, 128 runs (164 atoms): 1,108 to 4,688 s each on 16 vCPUs (AMD EPYC, Intel Xeon).", "HSE06 single point in VASP, 4 runs (164 atoms): 1,620 to 2,258 s each on 16 vCPUs (AMD EPYC, Intel Xeon)."]}